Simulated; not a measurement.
{"material": "Os(0001) on MgF₂(101) (rutile structure)", "family": "metal films on oxides and halides", "design": {"metal": "Os(0001)", "substrate": "MgF2(101)"}, "interface": "Os(0001) on MgF₂(101) (rutile structure)", "metal_structure": "hcp", "model": "A clean film on a clean face, at 0 K. It is strained to a common cell with at least six of its atoms to a layer, and never to a smaller one or a multiple of that, even where the two lattices match, so it usually meets the face at many different sites. The work of adhesion is the work to part them, or twice the metal's surface energy if that is less. The contact angle follows from it by the Young–Dupré equation.", "method": "r²SCAN+rVV10 with PAW at 450 eV, in the DFT code. The learned potential PET-MAD searched for the face's reconstruction and the film's placing, and DFT relaxed the lowest that it found, with the ceramic's lower half held and the film's outer layers rigid. There is no dipole correction. Each material's crystal and surface energy, and an insulator's band edges, were calculated once beforehand, and aren't among this design's timed runs.", "check_against_measurements": {"summary": "The work of adhesion was compared with published wetting, mostly read at second hand (Harding 1970, Ogino 1973, Li 1992, Gladkikh 2015, and others). Nearly all is of liquid drops, whose works were divided by 0.78, the median ratio of the liquids' measured tensions to the calculated surface energies. On 46 pairs, changes were 0.73 J/m² off, against 0.84 for predicting none, but changes of substrate alone were no better than predicting none, and Fe, Co and Ni on silica came out about 1 J/m² too low. So the least change is supported only for a change of metal. A single contact angle, fitted to all pairs, does better, at 0.60. Pairs that reacted in the laboratory were left out, though some are allowed here, such as Ti on MgO. The angle was not scored, and the height and the barrier are unchecked. Three pairs that were found later, on Y₂O₃ and BaTiO₃, were missed by 0.4 to 0.6 J/m², and leave those figures nearly as they are. Only 16 of the listed crystals were compared, so the rest are unchecked, as are films of Sb, Bi and compounds.", "properties": {"work of adhesion": {"bar": "missed, with an error in a change of 0.73 J/m² where at most 0.45 was allowed, and 73% of signs right where 80% were needed", "least_change_taken_as_resolved": "0.8 J/m²"}}, "failed": {"a work of adhesion's change between two substrates": "an error in a change of 0.68 J/m², against a bar of 0.45 and 0.60 for predicting no change"}}, "work_of_adhesion_J_per_m2": 0.66, "work_to_part_J_per_m2": 0.66, "work_to_part_before_sides_relax_J_per_m2": 0.95, "work_to_part_by_PET_MAD_J_per_m2": 0.35, "given_back_as_sides_relax_J_per_m2": {"film": 0.05, "ceramic": 0.24}, "contact_angle_degrees": 145, "metal_surface_energy_J_per_m2": 3.64, "ceramic_surface_energy_mean_of_both_faces_J_per_m2": 1.01, "first_layer_above_highest_ceramic_atom_angstrom": 2.22, "first_layer_to_nearest_ceramic_atom": {"Os–F": {"least_angstrom": 2.23, "mean_angstrom": 2.74, "film_atoms": 15, "film_atoms_near_the_least": 8, "near_means_within_angstrom": 0.35}, "Os–Mg": {"least_angstrom": 3.0, "mean_angstrom": 3.29, "film_atoms": 15, "film_atoms_near_the_least": 9, "near_means_within_angstrom": 0.35}}, "in_the_top_angstrom_of_a_cell_of_the_bare_face": "2 F and 2 Mg", "area_angstrom2": 101.6, "film_principal_strains": [0.0547, -0.0053], "angle_as_laid_between_film_shortest_in_plane_bond_and_face_shortest_repeat_degrees": 7.6, "k_mesh": [4, 2, 1], "electron_barrier_with_HSE06_edges_eV": 3.55, "ceramic_HSE06_gap_on_its_mesh_eV": 9.54, "barrier_range_over_the_middle_atoms_eV": 0.33, "barrier_definition": "The bulk's HSE06 conduction edge, lined up on the electrostatic potential at the slab's middle atoms, less the slab's r²SCAN+rVV10 Fermi level. The range is the span of those atoms' line-ups. That span is between single sites of a thin, relaxed slab, and isn't the mean's error. In 173 test designs the innermost atoms alone moved the mean by at most about 0.25 eV.", "bulk_HSE06_and_r2SCAN_edges_seconds_on_16_CPUs": 7, "structure_relaxed_by_PET_MAD": {"cell_angstrom": [[-5.516, 4.604, 0.0], [-11.033, -9.209, 0.0], [0.0, 0.0, 28.822]], "elements": ["F", "F", "F", "F", "F", "F", "F", "F", "Mg", "Mg", "Mg", "Mg", "Mg", "Mg", "Mg", "Mg", "F", "F", "F", "F", "F", "F", "F", "F", "F", "F", "F", "F", "F", "F", "F", "F", "Mg", "Mg", "Mg", "Mg", "Mg", "Mg", "Mg", "Mg", "F", "F", "F", "F", "F", "F", "F", "F", "F", "F", "F", "F", "F", "F", "F", "F", "Mg", "Mg", "Mg", "Mg", "Mg", "Mg", "Mg", "Mg", "F", "F", "F", "F", "F", "F", "F", "F", "F", "F", "F", "F", "F", "F", "F", "F", "Mg", "Mg", "Mg", "Mg", "Mg", "Mg", "Mg", "Mg", "F", "F", "F", "F", "F", "F", "F", "F", "Os", "Os", "Os", "Os", "Os", "Os", "Os", "Os", "Os", "Os", "Os", "Os", "Os", "Os", "Os", "Os", "Os", "Os", "Os", "Os", "Os", "Os", "Os", "Os", "Os", "Os", "Os", "Os", "Os", "Os", "Os", "Os", "Os", "Os", "Os", "Os", "Os", "Os", "Os", "Os", "Os", "Os", "Os", "Os", "Os", "Os", "Os", "Os", "Os", "Os", "Os", "Os", "Os", "Os", "Os", "Os", "Os", "Os", "Os", "Os"], "positions_angstrom": [[-10.035, -1.383, 5.502], [-10.035, -5.987, 5.502], [-4.519, 3.222, 5.502], [-4.519, -1.383, 5.502], [-7.276, -0.919, 5.5], [-7.276, -5.523, 5.5], [-12.792, -5.523, 5.5], [-1.76, -0.919, 5.5], [-6.055, -2.17, 6.284], [-11.571, -2.17, 6.284], [-11.571, -6.774, 6.284], [-6.055, 2.434, 6.284], [-8.812, -4.739, 6.286], [-14.328, -4.739, 6.286], [-3.295, -0.135, 6.286], [-8.812, -0.135, 6.286], [-7.694, -3.202, 6.948], [-13.21, -3.202, 6.948], [-2.177, 1.402, 6.948], [-7.694, 1.402, 6.948], [-10.452, -3.704, 6.948], [-10.452, -8.308, 6.948], [-4.936, 0.9, 6.948], [-4.936, -3.704, 6.948], [-6.182, -1.396, 8.078], [-11.699, -1.396, 8.078], [-11.699, -6.0, 8.078], [-6.182, 3.208, 8.078], [-8.939, -0.907, 8.079], [-8.939, -5.511, 8.079], [-14.456, -5.511, 8.079], [-3.423, -0.907, 8.079], [-7.782, -2.331, 8.786], [-13.298, -2.331, 8.786], [-13.298, -6.935, 8.786], [-7.782, 2.274, 8.786], [-10.54, -4.577, 8.784], [-16.056, -4.577, 8.784], [-5.024, 0.027, 8.784], [-10.54, 0.027, 8.784], [-9.373, -3.21, 9.56], [-9.373, -7.815, 9.56], [-3.857, 1.394, 9.56], [-3.857, -3.21, 9.56], [-6.615, -3.696, 9.56], [-12.131, -3.696, 9.56], [-1.098, 0.908, 9.56], [-6.615, 0.908, 9.56], [-7.829, -1.432, 10.604], [-7.833, -6.032, 10.596], [-13.332, -6.031, 10.584], [-2.318, -1.419, 10.589], [-10.592, -0.871, 10.597], [-10.582, -5.477, 10.608], [-5.079, 3.726, 10.582], [-5.065, -0.889, 10.583], [-9.467, -2.289, 11.341], [-9.449, -6.907, 11.338], [-3.925, 2.311, 11.3], [-3.924, -2.311, 11.322], [-6.704, -4.603, 11.334], [-12.203, -4.613, 11.337], [-1.183, 0.008, 11.315], [-6.674, -0.011, 11.322], [-5.528, -3.193, 12.088], [-11.11, -3.149, 12.086], [-11.077, -7.778, 12.091], [-5.52, 1.414, 12.073], [-8.355, -3.746, 12.07], [-13.825, -3.744, 12.078], [-2.789, 0.898, 12.1], [-8.297, 0.856, 12.069], [-9.502, -1.451, 13.224], [-9.508, -6.096, 13.222], [-3.958, 3.196, 13.082], [-3.999, -1.396, 13.163], [-6.684, -0.882, 13.163], [-6.777, -5.452, 13.171], [-12.273, -5.505, 13.228], [-1.247, -0.848, 13.128], [-5.582, -2.364, 13.878], [-11.231, -2.317, 13.895], [-11.153, -6.996, 13.916], [-5.6, 2.362, 13.807], [-8.457, -4.545, 13.871], [-13.921, -4.581, 13.872], [-2.904, 0.024, 13.874], [-8.297, 0.011, 13.868], [-7.188, -3.187, 14.485], [-12.946, -3.054, 14.552], [-1.655, 1.252, 14.655], [-7.132, 1.474, 14.458], [-10.169, -3.81, 14.505], [-10.112, -8.577, 14.537], [-4.324, 1.154, 14.63], [-4.303, -3.688, 14.568], [-14.262, 2.678, 16.957], [-11.317, -1.053, 16.96], [-16.388, 0.815, 16.932], [-13.855, -0.147, 16.985], [-13.477, -2.853, 16.909], [-18.64, -1.048, 16.939], [-16.084, -1.927, 16.962], [-15.697, -4.68, 16.883], [-20.891, -2.918, 16.892], [-18.272, -3.758, 16.901], [-17.988, -6.592, 16.901], [-23.11, -4.78, 16.949], [-20.558, -5.675, 16.939], [-20.178, -8.412, 16.923], [-11.705, 1.735, 16.965], [-9.721, -0.696, 19.01], [-12.294, 0.216, 19.042], [-11.924, -2.555, 18.996], [-14.872, 1.144, 19.027], [-14.489, -1.637, 19.016], [-14.137, -4.384, 18.977], [-17.067, -0.686, 19.013], [-16.712, -3.479, 18.991], [-16.342, -6.223, 18.944], [-19.298, -2.556, 18.98], [-18.907, -5.301, 18.971], [-18.569, -8.074, 18.991], [-21.494, -4.378, 18.999], [-21.136, -7.151, 19.009], [-12.67, 2.986, 19.02], [-14.254, 2.662, 21.166], [-11.312, -1.022, 21.166], [-16.461, 0.82, 21.166], [-13.887, -0.101, 21.166], [-13.519, -2.863, 21.166], [-18.668, -1.022, 21.166], [-16.093, -1.942, 21.166], [-15.726, -4.705, 21.166], [-20.874, -2.863, 21.166], [-18.3, -3.784, 21.166], [-17.932, -6.547, 21.166], [-23.081, -4.705, 21.166], [-20.506, -5.626, 21.166], [-20.139, -8.388, 21.166], [-11.68, 1.741, 21.166], [-9.719, -0.715, 23.322], [-12.293, 0.206, 23.322], [-11.925, -2.556, 23.322], [-14.868, 1.127, 23.322], [-14.5, -1.635, 23.322], [-14.132, -4.398, 23.322], [-17.074, -0.715, 23.322], [-16.706, -3.477, 23.322], [-16.338, -6.24, 23.322], [-19.28, -2.556, 23.322], [-18.913, -5.319, 23.322], [-18.545, -8.081, 23.322], [-21.487, -4.398, 23.322], [-21.119, -7.16, 23.322], [-12.661, 2.969, 23.322]]}, "structure_relaxed_by_DFT": {"cell_angstrom": [[-5.516, 4.604, 0.0], [-11.033, -9.209, 0.0], [0.0, 0.0, 28.822]], "elements": ["F", "F", "F", "F", "F", "F", "F", "F", "Mg", "Mg", "Mg", "Mg", "Mg", "Mg", "Mg", "Mg", "F", "F", "F", "F", "F", "F", "F", "F", "F", "F", "F", "F", "F", "F", "F", "F", "Mg", "Mg", "Mg", "Mg", "Mg", "Mg", "Mg", "Mg", "F", "F", "F", "F", "F", "F", "F", "F", "F", "F", "F", "F", "F", "F", "F", "F", "Mg", "Mg", "Mg", "Mg", "Mg", "Mg", "Mg", "Mg", "F", "F", "F", "F", "F", "F", "F", "F", "F", "F", "F", "F", "F", "F", "F", "F", "Mg", "Mg", "Mg", "Mg", "Mg", "Mg", "Mg", "Mg", "F", "F", "F", "F", "F", "F", "F", "F", "Os", "Os", "Os", "Os", "Os", "Os", "Os", "Os", "Os", "Os", "Os", "Os", "Os", "Os", "Os", "Os", "Os", "Os", "Os", "Os", "Os", "Os", "Os", "Os", "Os", "Os", "Os", "Os", "Os", "Os", "Os", "Os", "Os", "Os", "Os", "Os", "Os", "Os", "Os", "Os", "Os", "Os", "Os", "Os", "Os", "Os", "Os", "Os", "Os", "Os", "Os", "Os", "Os", "Os", "Os", "Os", "Os", "Os", "Os", "Os"], "positions_angstrom": [[-10.035, -1.383, 5.502], [-10.035, -5.987, 5.502], [-4.519, 3.222, 5.502], [-4.519, -1.383, 5.502], [-7.276, -0.919, 5.5], [-7.276, -5.523, 5.5], [-12.792, -5.523, 5.5], [-1.76, -0.919, 5.5], [-6.055, -2.17, 6.284], [-11.571, -2.17, 6.284], [-11.571, -6.774, 6.284], [-6.055, 2.434, 6.284], [-8.812, -4.739, 6.286], [-14.328, -4.739, 6.286], [-3.295, -0.135, 6.286], [-8.812, -0.135, 6.286], [-7.694, -3.202, 6.948], [-13.21, -3.202, 6.948], [-2.177, 1.402, 6.948], [-7.694, 1.402, 6.948], [-10.452, -3.704, 6.948], [-10.452, -8.308, 6.948], [-4.936, 0.9, 6.948], [-4.936, -3.704, 6.948], [-6.182, -1.396, 8.078], [-11.699, -1.396, 8.078], [-11.699, -6.0, 8.078], [-6.182, 3.208, 8.078], [-8.939, -0.907, 8.079], [-8.939, -5.511, 8.079], [-14.456, -5.511, 8.079], [-3.423, -0.907, 8.079], [-7.782, -2.331, 8.786], [-13.298, -2.331, 8.786], [-13.298, -6.935, 8.786], [-7.782, 2.274, 8.786], [-10.54, -4.577, 8.784], [-16.056, -4.577, 8.784], [-5.024, 0.027, 8.784], [-10.54, 0.027, 8.784], [-9.373, -3.21, 9.56], [-9.373, -7.815, 9.56], [-3.857, 1.394, 9.56], [-3.857, -3.21, 9.56], [-6.615, -3.696, 9.56], [-12.131, -3.696, 9.56], [-1.098, 0.908, 9.56], [-6.615, 0.908, 9.56], [-7.836, -1.421, 10.594], [-7.84, -6.016, 10.58], [-13.331, -6.018, 10.56], [-2.32, -1.408, 10.564], [-10.599, -0.862, 10.588], [-10.584, -5.479, 10.597], [-5.087, 3.722, 10.562], [-5.07, -0.892, 10.562], [-9.474, -2.274, 11.358], [-9.44, -6.899, 11.357], [-3.913, 2.321, 11.288], [-3.916, -2.309, 11.318], [-6.712, -4.586, 11.346], [-12.193, -4.606, 11.352], [-1.179, 0.02, 11.316], [-6.669, -0.008, 11.322], [-5.52, -3.18, 12.083], [-11.115, -3.125, 12.091], [-11.056, -7.793, 12.106], [-5.512, 1.421, 12.056], [-8.357, -3.716, 12.092], [-13.818, -3.737, 12.079], [-2.785, 0.913, 12.078], [-8.262, 0.892, 12.089], [-9.495, -1.406, 13.197], [-9.514, -6.07, 13.195], [-3.956, 3.222, 13.027], [-4.002, -1.364, 13.087], [-6.664, -0.839, 13.152], [-6.801, -5.437, 13.136], [-12.272, -5.526, 13.171], [-1.269, -0.86, 13.076], [-5.54, -2.31, 13.868], [-11.245, -2.25, 13.906], [-11.136, -6.984, 13.934], [-5.583, 2.41, 13.755], [-8.462, -4.526, 13.907], [-13.893, -4.611, 13.87], [-2.923, 0.021, 13.843], [-8.258, 0.026, 13.886], [-7.115, -3.165, 14.497], [-12.999, -3.032, 14.545], [-1.638, 1.196, 14.62], [-7.112, 1.594, 14.544], [-10.237, -3.786, 14.512], [-10.126, -8.675, 14.568], [-4.318, 1.213, 14.596], [-4.232, -3.623, 14.566], [-14.269, 2.666, 16.856], [-11.324, -1.055, 16.857], [-16.384, 0.796, 16.825], [-13.862, -0.188, 16.896], [-13.474, -2.864, 16.814], [-18.611, -1.074, 16.846], [-16.086, -1.924, 16.876], [-15.672, -4.65, 16.779], [-20.881, -2.944, 16.804], [-18.274, -3.762, 16.819], [-18.028, -6.667, 16.79], [-23.118, -4.8, 16.851], [-20.57, -5.678, 16.845], [-20.202, -8.43, 16.832], [-11.747, 1.681, 16.862], [-9.731, -0.728, 18.896], [-12.298, 0.187, 18.928], [-11.919, -2.567, 18.879], [-14.866, 1.122, 18.902], [-14.496, -1.652, 18.911], [-14.134, -4.416, 18.868], [-17.075, -0.714, 18.896], [-16.702, -3.497, 18.878], [-16.347, -6.243, 18.82], [-19.298, -2.571, 18.863], [-18.914, -5.334, 18.851], [-18.564, -8.096, 18.881], [-21.495, -4.408, 18.887], [-21.14, -7.165, 18.889], [-12.678, 2.967, 18.889], [-14.255, 2.638, 21.0], [-11.313, -1.046, 21.0], [-16.462, 0.796, 21.0], [-13.888, -0.125, 21.0], [-13.52, -2.888, 21.0], [-18.668, -1.046, 21.0], [-16.094, -1.967, 21.0], [-15.726, -4.729, 21.0], [-20.875, -2.888, 21.0], [-18.301, -3.808, 21.0], [-17.933, -6.571, 21.0], [-23.081, -4.729, 21.0], [-20.507, -5.65, 21.0], [-20.139, -8.413, 21.0], [-11.681, 1.717, 21.0], [-9.72, -0.739, 23.156], [-12.294, 0.182, 23.156], [-11.926, -2.58, 23.156], [-14.868, 1.103, 23.156], [-14.5, -1.66, 23.156], [-14.133, -4.422, 23.156], [-17.075, -0.739, 23.156], [-16.707, -3.501, 23.156], [-16.339, -6.264, 23.156], [-19.281, -2.58, 23.156], [-18.914, -5.343, 23.156], [-18.546, -8.106, 23.156], [-21.488, -4.422, 23.156], [-21.12, -7.185, 23.156], [-12.662, 2.945, 23.156]]}, "run_times": ["search of a film's placings with PET-MAD (156 atoms): 168 s on 16 vCPUs (AMD EPYC).", "r²SCAN+rVV10 relaxation of a slab, 5 runs (60 to 156 atoms): 42 to 510 s each on 16 vCPUs (AMD EPYC).", "r²SCAN+rVV10 levels of a slab (156 atoms): 118 s on 16 vCPUs (AMD EPYC)."]}